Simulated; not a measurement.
{"formula": "LaNiCu4", "space_group": "P-6m2", "property": "optical response and colour of a metal", "method": {"name": "r²SCAN", "program": "dft", "known_error": "In our tests on 21 metals, its reflectance near 633 nm missed the measured one by 4 percentage points in the median, but by 19 to 28 in copper, TiN and AuAl₂, and in an earlier test by 38 in VN."}, "notes": ["The spectrum is that of independent particles, without local fields or spin–orbit coupling. The free electrons' damping isn't calculated, but taken as 0.1 eV. The transitions between bands are smeared by 0.1 eV, and their lifetimes, which would smooth peaks and dips, are left out.", "A reflectance is a flat surface's at normal incidence, and the colour is that of its mirror reflection in daylight. They and ε are means over polarisations. The film is free-standing and has that mean ε, and the sunlight is AM1.5G. The sphere is far smaller than the wavelength, and a value for a range is a mean over photon energy.", "r²SCAN puts the filled d bands of Cu too high, so any transitions from them begin too low, in a true metal by some tenths of an eV. r²SCAN misplaces the f levels of La, so the transitions from or to them are unreliable.", "The lowest plasmon is taken as the first energy at which ε₁ rises through zero with an ε₂ under 2, or under 5 if that zero is sharp. The strongest peak of energy loss can lie far higher. Over 8 eV ε₁ often grazes zero, so the plasmon can be many eV wide, and another zero could have counted. Its energy hasn't been tested against measurement."], "structure": {"cell": {"a": 5.079, "c": 4.053}, "sites": [["La", "1a", 0, 0, 0], ["Ni", "1c", "1/3", "2/3", 0], ["Cu", "1e", "2/3", "1/3", 0], ["Cu", "3k", 0.4988, 0.5012, 0.5]], "relaxed_in": "r²SCAN", "starting_structure": "a guess, made by putting other elements into another crystal's structure, and relaxing or resizing it with learned potentials"}, "values": {"unscreened_plasma_energy_of_free_electrons_eV": 4.04, "least_unscreened_plasma_energy_over_polarisations_eV": 3.29, "polarisation_of_plasmon_and_onset": "along c", "lowest_plasmon_eV": 8.76, "interband_onset_eV": null, "reflectance_percent": {"450 nm": 49, "550 nm": 60, "633 nm": 63, "650 nm": 63}, "permittivity_at_633_nm": {"ε1": -8.0, "ε2": 17}, "interband_ε2": {"0.5 eV": 134, "0.75 eV": 82, "1 eV": 37, "1.25 eV": 23, "1.5 eV": 18, "2 eV": 16, "3 eV": 10, "5 eV": 6.7}, "plasmonic_quality_−ε1/ε2_at_633_nm": 0.47, "colour_CIELAB": {"L*": 81, "a*": 1, "b*": 9, "C*": 9}, "sunlight_absorbed_by_an_opaque_piece_percent": 34, "daylight_through_a_10_nm_film_percent": 31, "width_of_hyperbolic_range_eV": 0.0, "absorption_of_a_small_sphere_in_water_um2_per_um3": {"400 to 700 nm": 21, "700 to 1350 nm": 4.8}, "mean_interband_ε2_from_800_to_2500_nm": 52}, "ground_state": {"method": "r²SCAN", "program": "dft", "energy_above_hull_meV_per_atom": 0, "magnetic_order": "none"}, "notes_on_the_results": {"notes": ["The free electrons' plasma energy is 4.04 eV (3.3 across c and 5.2 along c). The plasmon is given for light polarised along c, where the crystal conducts best. That polarisation's ε₁ first rises through zero at 7.98 eV, but with an ε₂ of 2.4 that is too damped to count as a plasmon. With such a loss a zero counts only if its width is under a fifth of its energy, and this one's width is 3.83 eV. The lowest zero that is sharp, or has little loss, is the plasmon at 8.76 eV.", "For light polarised along c, the ε₂ of the transitions between bands is already over 1 at 0.3 eV, the lowest energy that is looked at, so no onset is given. A clear window, in which it stays under 1 just above the plasmon, is looked for only where the plasmon lies under 5 eV.", "At 633 nm, depending on the polarisation, it reflects 62% across c and 65% along c, a contrast of 4 points by the unrounded values.", "The absorption of a small sphere of it in water has no strong, clear peak between 0.5 and 5 eV, but rises to 80 μm² per μm³ by 5 eV. The sphere's plasmon needs ε₁ near −3.5 and a small ε₂.", "From 0.31 eV to 0.52 eV, ε₁ is negative for one polarisation and positive for another. But to count as hyperbolic it has to be larger in size than ε₂ in both, and no such range is 0.05 eV wide. Within that stretch it comes nearest at 0.40 eV, where ε is 14 + 143i across c and −119 + 210i along c."]}, "run_times": {"this_property": ["r²SCAN single point with independent-particle optics (6 atoms, 891 k-points, 46 empty bands): 11 min on 4 vCPUs (AMD EPYC)."]}}